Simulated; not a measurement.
{"film": "amorphous In–Ga–Zn oxide (In:Ga:Zn = 2:3:1)", "defect": "an oxygen vacancy", "method": "Plane-wave PAW DFT in VASP 6.6.1, with the potentials In_d, Ga_d_GW, Zn, O and H, at 450 eV, in a periodic amorphous cell of about 72 metal atoms, made self-consistent at the one k-point (¼, ¼, ¼). Each run begins with a rough one in PBEsol, which in a charged cell gives a BRMIX warning, as it starts from neutral atoms. Every run is a single point at a structure that r²SCAN relaxed in our DFT code, in a cell that a learned potential had quenched. A defect's structure is a minimum from a search about one site. It needn't be the lowest there, nor its charge the stable one. The cell has one defect for about 100 O, and a uniform background cancels any charge. Its O are matched to the perfect film's by the least movement, which also names any vacant site, and a distance from the defect is from the nearest of that site and its H. r²SCAN and LAK are meta-GGAs, and HSE06 is a screened hybrid. A quadrupole coupling, as NMR sees it, is C_Q = eQV_zz/h, where V_zz is the largest principal value in size of the electric field gradient at the nucleus, with the atoms at rest and no spin. η is that tensor's asymmetry, from 0 to 1, and near 1 the sign of C_Q means little. Q is 2.85783 for ²H, −25.58 for ¹⁷O, 772 for ¹¹⁵In, 107 for ⁷¹Ga and 122 for ⁶⁷Zn, in mb (Pyykkö, Mol. Phys. 116, 1328, 2018), the last good to 8%. The cores are frozen, so their polarisation is left out. The atoms described are any H, any hydroxyl's O, the nearest metal to any H on metal and, where electrons are trapped, the nearby metal or pair of metals whose spheres gain most s electrons in r²SCAN. Beside an H, those must also match the metals that hold the electrons in our DFT code. If that leaves no O or no metal, the most changed one is added, which is that within 4 Å whose 1s level the defect moves most, up or down. In, Ga and Zn count as bonded to O within 2.65, 2.35 and 2.5 Å, and to H within 2.45, 2.2 and 2.25, and H to O within 1.3.", "film's_making": "The film is modelled by 8 cubic, periodic and stoichiometric cells of 174 atoms, with no surface and no hydrogen of their own. A learned potential cooled each from a melt, at 10 K/ps from 1,900 to 700 K, at no pressure. r²SCAN relaxed the cells to zero pressure, though a cube keeps a shear stress of about 1 GPa, and aged them: it put a vacancy (neutral, and +2) or a proton at each O, or a hydride beside each metal atom, relaxed, undid that and relaxed again, and kept any form that was over 0.04 eV lower with no O–O or metal–metal bond. A wider search can still find lower ones. A sputtered or ALD film isn't made so, and its structure may differ.", "known_errors": "Against PySCF's r²SCAN with all electrons in 11 small molecules, the gradients at In, Ga and Zn were on average 10 to 12% too small with the usual potentials, and 2 to 4% with semicore ones, which free the next s and p shells. With either they were about 4% too small at O, and 3% too large at H. In four cells of amorphous InGaZnO₄, semicore potentials raised In's by 10%, Ga's by 9% and Zn's by 4%. No value here is corrected for that. In five defects' cells with the usual potentials, a cutoff of 600 eV or four k-points moved an element's in r²SCAN by under 1% on average. No larger cell was tried, and no second code has repeated a film.", "lab_check": "Against seven measured couplings of Zn, Ga and O in crystalline oxides and hydroxides, r²SCAN's median miss was 20%, which misses our bar of 15%, LAK's 20% and HSE06's 18%. r²SCAN's were 20 to 26% too small at three Ga, 43% at the one Zn, and up to 17% too large at three O. With semicore potentials, which we tried afterwards, its median miss was 18%. We found none at In or H, or in a film.", "series": "Quadrupole couplings: oxygen vacancies in amorphous In–Ga–Zn oxide (In:Ga:Zn = 2:3:1)", "cell": {"name": "cell 4, site 163", "atoms_with_no_defect": "In24 Ga36 Zn12 O102", "side_Å": 13.04, "film's_density_g/cm³": 5.81}, "charge": "0", "metals_about_the_vacant_site_in_the_perfect_film": "In2GaZn", "atoms_within_4_Å_of_the_defect_or_described_below,_by_their_numbers_in_this_cell,_xyz_in_Å": "the vacant site: 0.00 0.00 0.00; Zn 68: 0.02 1.01 -1.00; In 0: 1.15 0.62 1.25; In 19: 0.34 -2.06 -0.92; O 172: -1.69 -1.49 -0.77; O 79: -2.00 1.45 -0.59; Ga 28: -2.69 -0.18 0.00; O 162: 1.73 -1.97 0.74; O 105: 2.04 -1.06 -1.69; O 111: -0.48 0.68 -2.88; O 128: 1.11 2.68 -0.84; O 142: -2.64 -0.63 1.80; O 169: 1.20 -0.34 3.11; O 90: 3.29 0.87 0.56; O 127: -1.44 2.24 2.24; Ga 27: -2.41 2.79 0.69; In 18: 3.56 -1.22 -0.13; O 157: 1.71 2.33 2.58; Zn 67: 2.91 2.61 -0.25; O 101: -0.05 -3.21 2.28; O 84: -0.77 -2.27 -3.13", "nuclei": [{"nucleus": "¹⁷O of atom 128", "is": "the most changed O within 4 Å", "neighbours_(and_how_many_O_each_metal_has)": "Ga at 1.81 Å (4 O), Zn at 1.90 Å (4 O), Zn at 2.00 Å (3 O)", "from_the_defect_Å": 3.02, "in_the_perfect_film": "Ga at 1.87 Å (4 O), Zn at 1.93 Å (4 O), Zn at 2.00 Å (5 O), In at 2.38 Å (5 O)", "moved_from_there_Å": 0.41, "in_the_perfect_film_in_r²SCAN": {"C_Q_MHz": -2.65, "η": 0.56}, "C_Q_MHz": {"r²SCAN": 4.55, "LAK": 4.21, "HSE06": 4.73}, "η": {"r²SCAN": 0.2, "LAK": 0.21, "HSE06": 0.24}}, {"nucleus": "¹¹⁵In of atom 0", "is": "a metal with a share of the trapped electrons", "neighbours": "O at 2.09, 2.24 and 2.26 Å; nearest metal Zn at 2.54 Å", "from_the_defect_Å": 1.81, "in_the_perfect_film": "O at 2.03, 2.07, 2.10, 2.18 and 2.38 Å; nearest metal Zn at 2.97 Å", "moved_from_there_Å": 0.38, "s_electrons_gained_in_r²SCAN": 0.21, "in_the_perfect_film_in_r²SCAN": {"C_Q_MHz": -302, "η": 0.85}, "C_Q_MHz": {"r²SCAN": -422, "LAK": -434, "HSE06": -444}, "η": {"r²SCAN": 0.52, "LAK": 0.5, "HSE06": 0.51}}, {"nucleus": "⁶⁷Zn of atom 68", "is": "a metal with a share of the trapped electrons", "neighbours": "O at 1.97, 2.00 and 2.10 Å; nearest metal In at 2.54 Å", "from_the_defect_Å": 1.42, "in_the_perfect_film": "O at 1.94, 2.00, 2.07, 2.12 and 2.18 Å; nearest metal Ga at 2.78 Å", "moved_from_there_Å": 1.04, "s_electrons_gained_in_r²SCAN": 0.08, "in_the_perfect_film_in_r²SCAN": {"C_Q_MHz": 14.3, "η": 0.98}, "C_Q_MHz": {"r²SCAN": -17.3, "LAK": -18.0, "HSE06": -18.1}, "η": {"r²SCAN": 0.97, "LAK": 0.95, "HSE06": 0.95}}], "other_atoms_within_4_Å": {"columns": "the atom (and its neighbours), its distance from the defect in Å, C_Q in MHz in the perfect film in r²SCAN, the same here in r²SCAN, LAK and HSE06, and η here in r²SCAN", "rows": ["In 19 (5 O) 2.28 326 208 205 218 0.77", "O 172 (InGa2) 2.38 4.69 5.68 5.31 5.89 0.58", "O 79 (Ga2Zn, was Ga3) 2.54 4.95 3.42 -3.31 3.57 0.98", "Ga 28 (4 O) 2.70 -21.1 14.1 14.1 14.6 0.46", "O 162 (In2Ga) 2.72 4.50 3.98 3.78 4.15 0.20", "O 105 (In2Ga, was In2GaZn) 2.85 1.89 4.50 4.12 4.83 0.40", "O 111 (Ga2Zn) 3.00 5.43 6.45 6.16 6.57 0.61", "O 142 (Ga3) 3.26 5.65 5.60 5.26 5.81 0.24", "O 169 (In3Zn) 3.35 -1.27 1.30 1.24 1.46 0.74", "O 90 (In2GaZn) 3.45 3.08 3.19 2.98 3.35 0.39", "O 127 (InGa2) 3.48 1.95 3.81 3.45 4.11 0.65", "Ga 27 (5 O) 3.75 -11.2 -12.3 -12.3 -12.7 0.52", "In 18 (6 O) 3.77 212 166 165 175 0.69", "O 157 (In4) 3.87 -3.40 2.80 2.66 2.89 0.96", "Zn 67 (4 O) 3.92 15.4 15.1 15.4 15.5 0.79", "O 101 (InGa2) 3.94 5.02 5.31 4.92 5.56 0.30", "O 84 (In2Ga2, was InGa2) 3.95 4.18 3.31 3.14 3.44 0.64"]}, "run_times": ["r²SCAN ground state, with core levels and field gradients, in VASP, 2 runs (173 to 174 atoms): 665 to 728 s each on 16 vCPUs (AMD EPYC, Intel Xeon).", "LAK ground state, with core levels and field gradients, in VASP (173 atoms): 1,098 s on 16 vCPUs (AMD EPYC).", "HSE06 ground state, with core levels and field gradients, in VASP (173 atoms): 3,151 s on 16 vCPUs (AMD EPYC)."]}